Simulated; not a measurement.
{"formula": "CsKTiSeS2", "space_group": "C2/m", "property": "effective masses", "method": {"name": "r²SCAN+rVV10 without spin–orbit coupling or phonons, as the bare bands' conductivity masses, averaged over each edge's carriers at 300 K", "program": "The DFT code and BoltzTraP2 26.3.1"}, "notes": ["A carrier's mass is the harmonic mean over directions.", "The distance to the next band is the least at one k-point, among the states within 0.1 eV of the edge.", "Values are capped at 50 mₑ. A heavier mass is only rough, and the interpolation's noise can make it far too light.", "The remaining notes are on the crystal's structure and ground state.", "The gap in r²SCAN+rVV10 is typically 20 to 30% too narrow, by our tests."], "caution": "Some of these results are doubtful; see the notes after them.", "values": {"electron_mass_mₑ": 4.5, "electron_masses_by_direction_mₑ": {"along b": 1.6, "at 9° from the normal to the ab plane": 32, "at 9° from a": "over 50"}, "electron_density_of_states_mass_mₑ": 6.8, "effective_density_of_conduction_states_at_300_K_per_cm3": 4.5e+20, "conduction_bottom_at": "Γ", "distance_to_the_next_conduction_band_eV": 0.77, "hole_mass_mₑ": 2.7, "hole_masses_by_direction_mₑ": {"at 2° from the normal to the bc plane": 1.3, "along b": 6.0, "at 2° from c": 6.4}, "hole_density_of_states_mass_mₑ": 5.6, "effective_density_of_valence_states_at_300_K_per_cm3": 3.3e+20, "valence_top_at": "Γ", "distance_to_the_next_valence_band_eV": 0.01}, "structure": {"cell": {"a": 13.861, "b": 7.053, "c": 9.983, "beta": 127.32}, "sites": [["Cs", "4i", 0.1902, 0, 0.8145], ["K", "4i", 0.4154, 0, 0.6501], ["Ti", "4i", 0.1211, 0, 0.1872], ["Se", "4i", 0.3157, 0, 0.2576], ["S", "4g", 0, 0.244, 0], ["S", "4i", 0.1259, 0, 0.4105]], "relaxed_in": "r²SCAN+rVV10", "starting_structure": "a calculated one from the Open Quantum Materials Database"}, "ground_state": {"method": "r²SCAN+rVV10", "program": "dft", "energy_above_hull_meV_per_atom": 41, "magnetic_order": "none"}, "notes_on_the_results": {"notes": ["Electrons, whose edge lies at Γ: 1.60 mₑ along b, 32.2 at 9° from the normal to the ab plane and 120 at 9° from a, with a harmonic mean of 4.50. Their density-of-states mass, with all bands and valleys, is 6.81 mₑ. At the edge's own wavevector, the next band lies 0.83 eV higher. Among the states within 0.1 eV of the edge, that vertical distance falls to about 0.77 eV.", "The remaining notes are on the crystal's structure and ground state.", "The crystal's relaxation began in space group P-1 with 12 atoms in the primitive cell, and ended within 0.03 Å of the higher symmetry of space group C2/m."], "on_the_method": {"known_error": "We have no test on bands as narrow as its electrons', whose masses depend strongly on the functional, and whose real carriers often hop as small polarons, while in our tests the holes' masses of nine semiconductors were 13% off HSE06's."}}, "run_times": {"this_property": ["r²SCAN+rVV10 single point with band energies, 5 runs (12 atoms, 36 k-points): from 12 s (bands at 74 k-points) to 26 s (bands at 320 k-points) on 16 vCPUs (Intel Xeon), summing to 95 s.", "BoltzTraP2, band interpolation and Boltzmann transport (12 atoms, 5 bands, 609 irreducible k-points): 5 s on 4 vCPUs (AMD EPYC).", "Together these used 26 vCPU-minutes."]}}